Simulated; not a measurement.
{"formula": "ScNiIr2B", "space_group": "P4/mmm", "property": "plasma frequency and Fermi velocity", "method": {"name": "r²SCAN", "program": "The DFT code and BoltzTraP2 26.3.1", "known_error": "In our tests on 28 metals, its plasma frequencies missed the measured ones by 13% in the median and were mostly too high, most of all in the magnets Fe and FeSn, at 1.7 and 2.6 times the measured."}, "notes": ["BoltzTraP2 interpolated the bands from 294 irreducible k-points. The sums over the Fermi surface are at 300 K, without spin–orbit coupling. The plasma frequency is Drude's, unscreened. All electrons are taken to have one mean free path λ, which isn't calculated. Correlations that make electrons heavier are left out."], "structure": {"cell": {"a": 4.111, "c": 3.91}, "sites": [["Sc", "1a", 0, 0, 0], ["Ni", "1c", 0.5, 0.5, 0], ["Ir", "2e", 0, 0.5, 0.5], ["B", "1d", 0.5, 0.5, 0.5]], "relaxed_in": "r²SCAN", "starting_structure": "a calculated one from the Alexandria database"}, "values": {"plasma_frequency_eV": 1.68, "rms_fermi_velocity_1e5_m_per_s": 3.48, "resistivity_times_mean_free_path_1e-16_ohm_m2": 71.8, "lowest_plasma_frequency_eV": 1.36, "highest_plasma_frequency_eV": 1.82, "resistivity_times_mean_free_path_along_best_axis_1e-16_ohm_m2": 69.7, "resistivity_times_mean_free_path_along_worst_axis_1e-16_ohm_m2": 72.9}, "ground_state": {"method": "r²SCAN", "program": "dft", "energy_above_hull_meV_per_atom": 62, "magnetic_order": "none"}, "notes_on_the_results": {"notes": ["The plasma frequency is 1.82 eV in the ab plane and 1.36 along c, with a root mean square of 1.68. On their own k-mesh, these sums have 0.12 states per eV and atom at the Fermi level.", "The resistivity times λ is 72.9 × 10⁻¹⁶ Ω m² in the ab plane and 69.7 along c, with a harmonic mean of 71.8."]}, "run_times": {"this_property": ["r²SCAN single point with band energies, 3 runs (5 atoms, 640 k-points): from 10 s (bands at 115 k-points) to 12 s (bands at 320 k-points) on 4 vCPUs (AMD EPYC), summing to 32 s.", "BoltzTraP2, band interpolation and Boltzmann transport, 2 runs (5 atoms): 3 s (4 bands, 294 irreducible k-points) and 4 s (6 bands, 115 irreducible k-points) on 4 vCPUs (AMD EPYC).", "Together these used 2.6 vCPU-minutes."]}}